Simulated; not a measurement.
{"formula": "Ru2TaIn", "space_group": "P4/mmm", "property": "Mössbauer parameters", "of": {"nucleus": "99Ru"}, "method": {"name": "r²SCAN", "program": "dft", "known_error": "In our tests its isomer shifts missed 11 measured ones by 0.06 mm/s on average, of a range of 1.9."}, "notes": ["The parameters are for atoms at rest. Velocities are for the γ ray of 89.4 keV. The coupling is eQVzz, for the excited level's tabulated quadrupole moment Q of +231 mb (Stone, IAEA, INDC(NDS)-0833, 2021).", "The isomer shift is against Ru metal, from the density at the nucleus by a straight line that is fitted to the measured shifts of 11 sites. Four of those are complex ions, which we calculated in salts of our own choice. We haven't compared this nucleus's calculated couplings with measured ones.", "Spin–orbit coupling is left out, which can move the gradients at and beside Ta and In. In our tests it moved some heavy elements' by next to nothing, and Bi's in Bi₂Se₃ by over half."], "structure": {"cell": {"a": 4.432, "c": 3.233}, "sites": [["Ru", "2e", 0, 0.5, 0.5], ["Ta", "1a", 0, 0, 0], ["In", "1c", 0.5, 0.5, 0]], "relaxed_in": "r²SCAN", "starting_structure": "a calculated one from the Open Quantum Materials Database"}, "values": {"sites": {"Ru": {"isomer_shift_mm_per_s": -0.42, "quadrupole_coupling_mm_per_s": -0.24, "Vzz_1e21_V_per_m2": -3.13, "asymmetry": 0.36, "Vzz_axis": "at right angles to c"}}}, "ground_state": {"method": "r²SCAN", "program": "dft", "energy_above_hull_meV_per_atom": 93, "magnetic_order": "none"}, "notes_on_the_results": {"notes": ["By Löwdin's projections, Ru's d orbitals hold 7.48 electrons, and dxy + dx²−y² − (dxz + dyz)/2 − dz² is −0.14, with z along the axis of Vzz. These counts move charge from anions to cations, so they compare only between sites with like neighbours, and to about 0.03 electron. A positive imbalance makes Vzz more positive, but uneven p orbitals, which aren't counted, often outweigh it.", "The remaining notes are on the crystal's structure and ground state.", "The crystal lies 93 meV per atom above another structure of this formula, one from the Materials Project in space group Fm-3m."]}, "run_times": {"this_property": ["r²SCAN single point with electric field gradients (4 atoms, 15,552 k-points): 22 s on 16 vCPUs (Intel Xeon).", "r²SCAN single point with electric field gradients (4 atoms, 6,084 k-points): 42 s on 4 vCPUs (Intel Xeon).", "r²SCAN single point (4 atoms, 3,328 k-points): 28 s on 4 vCPUs (Intel Xeon).", "Together these used 11 vCPU-minutes."]}}